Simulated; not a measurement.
{"formula": "Ag3Au3Zn2", "space_group": "Cmcm", "property": "optical response and colour of a metal", "method": {"name": "r²SCAN", "program": "dft", "known_error": "In our tests on 21 metals, its reflectance near 633 nm missed the measured one by 4 percentage points in the median, but by 19 to 28 in copper, TiN and AuAl₂, and in an earlier test by 38 in VN."}, "notes": ["The spectrum is that of independent particles, without local fields or spin–orbit coupling. The free electrons' damping isn't calculated, but taken as 0.1 eV. The transitions between bands are smeared by 0.1 eV, and their lifetimes, which would smooth peaks and dips, are left out.", "A reflectance is a flat surface's at normal incidence, and the colour is that of its mirror reflection in daylight. They and ε are means over polarisations. The film is free-standing and has that mean ε, and the sunlight is AM1.5G. The sphere is far smaller than the wavelength, and a value for a range is a mean over photon energy.", "r²SCAN puts the filled d bands of Ag and Au too high, so any transitions from them begin too low, in a true metal by some tenths of an eV.", "The lowest plasmon is taken as the first energy at which ε₁ rises through zero with an ε₂ under 2, or under 5 if that zero is sharp."], "values": {"unscreened_plasma_energy_of_free_electrons_eV": 6.57, "least_unscreened_plasma_energy_over_polarisations_eV": 6.25, "polarisation_of_plasmon_and_onset": "none, as they are those of the mean ε", "lowest_plasmon_eV": null, "interband_onset_eV": null, "reflectance_percent": {"450 nm": 78, "550 nm": 84, "633 nm": 85, "650 nm": 86}, "permittivity_at_633_nm": {"ε1": -20, "ε2": 8.3}, "interband_ε2": {"0.5 eV": 124, "0.75 eV": 70, "1 eV": 40, "1.25 eV": 23, "1.5 eV": 15, "2 eV": 7.3, "3 eV": 2.6, "5 eV": 4.0}, "plasmonic_quality_−ε1/ε2_at_633_nm": 2.4, "colour_CIELAB": {"L*": 93, "a*": -1, "b*": 4, "C*": 4}, "sunlight_absorbed_by_an_opaque_piece_percent": 16, "daylight_through_a_10_nm_film_percent": 38, "width_of_hyperbolic_range_eV": 0.0, "absorption_of_a_small_sphere_in_water_um2_per_um3": {"400 to 700 nm": 28, "700 to 1350 nm": 1.6}, "mean_interband_ε2_from_800_to_2500_nm": 48}, "structure": {"cell": {"a": 4.314, "b": 9.738, "c": 13.305}, "sites": [["Ag", "4c", 0, 0.2316, 0.25], ["Ag", "8f", 0, 0.4251, 0.0932], ["Au", "4c", 0, 0.9378, 0.25], ["Au", "8f", 0, 0.1141, 0.0621], ["Zn", "8f", 0, 0.2575, 0.6135]], "relaxed_in": "r²SCAN", "starting_structure": "a calculated one from the Alexandria database"}, "ground_state": {"method": "r²SCAN", "program": "dft", "energy_above_hull_meV_per_atom": 61, "magnetic_order": "none"}, "notes_on_the_results": {"notes": ["The free electrons' plasma energy is 6.57 eV (6.7 along a, 6.3 along b and 6.8 along c). The mean ε₁ first rises through zero at 6.69 eV, but with an ε₂ of 2.7 that is too damped to count as a plasmon. With such a loss a zero counts only if its width is under a fifth of its energy, and this one's width is more than that energy. The mean ε has no plasmon up to 23 eV.", "Up to 8 eV, the mean ε₂ of the transitions between bands has a local peak of 5.5 at 3.9 eV. It is already over 1 at 0.3 eV, the lowest energy that is looked at, so no onset is given.", "Between 0.5 and 5 eV, a small sphere of it in water absorbs with its most prominent peak at 3.12 eV, where its cross-section for each volume is 116 μm² per μm³ and ε is −3.8 + 2.6i for the polarisation that absorbs most. The sphere's plasmon needs ε₁ near −3.5 and a small ε₂.", "From 6.56 eV to 6.89 eV, ε₁ is negative for one polarisation and positive for another. But to count as hyperbolic it has to be larger in size than ε₂ in both, and no such range is 0.05 eV wide. Within that stretch it comes nearest at 6.73 eV, where ε is 0.15 + 2.7i along a, −0.14 + 2.7i along b and 0.09 + 2.7i along c."]}, "run_times": {"this_property": ["r²SCAN single point with independent-particle optics (16 atoms, 240 k-points, 120-point k-mesh for the optics, 224 bands, k·p interpolation between the k-points): 93 s on 16 vCPUs (Intel Xeon)."]}}